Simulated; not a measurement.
{"formula": "Mn3O(SeO3)3", "space_group": "C2/m", "property": "Bader charges", "method": {"name": "r²SCAN+U (U = 1.7 eV on Mn), with Bader's analysis of the density", "program": "our DFT code", "known_error": "In our tests on over 100 crystals, our DFT code's and VASP's mean charges of an element differed by 0.01 e in the median, and by about 0.3 e at most, in perchlorates, where our DFT code's match a calculation with all the electrons."}, "notes": ["Sites are numbered by element in the order of the structure's list, and are given only where an element's atoms differ by 0.05 e or more.", "A Bader charge is not an oxidation state: in a salt it's usually smaller, and in an alloy it also counts how the atoms share the space.", "Our own script averages the atoms' charges, and gives any maximum of the density on a bond between two like atoms of a non-metal or metalloid to those atoms.", "Electrons between the atoms, as in an electride, count as an atom's unless the density has a maximum there.", "The remaining notes are on the crystal's structure and ground state.", "r²SCAN+U can choose the wrong magnetic order, or give one to a crystal that really has none."], "caution": "The crystal's structure or ground state is in some doubt; see the notes after the results.", "structure": {"cell": {"a": 15.663, "b": 6.687, "c": 9.737, "beta": 118.85}, "sites": [["Mn", "4e", 0.25, 0.25, 0], ["Mn", "4f", 0.25, 0.25, 0.5], ["Mn", "4i", 0.1162, 0, 0.0846], ["Se", "4i", 0.0276, 0, 0.3337], ["Se", "4i", 0.3619, 0, 0.3275], ["Se", "4i", 0.3893, 0, 0.8294], ["O", "4i", 0.0159, 0, 0.1417], ["O", "4i", 0.1926, 0, 0.9861], ["O", "4i", 0.2503, 0, 0.3285], ["O", "4i", 0.285, 0, 0.6546], ["O", "8j", 0.1004, 0.2001, 0.4087], ["O", "8j", 0.1342, 0.3041, 0.0795], ["O", "8j", 0.1501, 0.2992, 0.7867]], "relaxed_in": "r²SCAN+U (U = 1.7 eV on Mn)", "starting_structure": "a calculated one from the Materials Project"}, "values": {"mean_charges_e": {"Mn": 1.78, "Se": 2.1, "O": -1.16}, "charges_of_unlike_sites_e": {"Mn1": 1.88, "Mn2": 1.59, "Mn3": 1.87, "O1": -1.16, "O2": -1.13, "O3": -1.21, "O4": -1.2, "O5": -1.18, "O6": -1.17, "O7": -1.11}, "mean_basin_volumes_Å3": {"Mn": 8.9, "Se": 16.3, "O": 14.7}}, "ground_state": {"method": "r²SCAN+U", "program": "our DFT code", "energy_above_hull_meV_per_atom": 0, "magnetic_order": "ferrimagnetic", "kind_of_order_is_decided_in_this_method": false}, "notes_on_the_results": {"notes": ["The remaining notes are on the crystal's structure and ground state.", "The magnetic order is undecided, since the lowest states are too close to rank with confidence.", "The gap depends on the order: in r²SCAN+U and on the same k-points, another state, with opposed spins and no net moment, has a gap of 0.25 eV.", "The crystal comes out as a metal with its U, which suits insulators: a U favours moments, and an order of charges or orbitals that would open a gap can be missed."]}, "run_times": {"this_property": ["Our DFT code, r²SCAN+U single point with Bader charges (32 atoms, 200 k-points, spin-polarised): 2.7 min on 16 vCPUs (AMD EPYC)."]}}